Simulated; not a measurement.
{"material": "amorphous La₀.₈Sc₀.₂O₁.₅ on monolayer MoS₂", "family": "amorphous insulators on monolayer channels", "design": {"channel": "MoS2", "host": "La", "guest": "Sc", "share": 0.2, "nitrogen": 0}, "what": "one cell of amorphous La₀.₈Sc₀.₂O₁.₅", "formula": "La32Sc8O60", "method": "Quenched from the melt with the learned potential PET-MAD, which also gave the vibrations, and relaxed with its cell in r²SCAN (our DFT code). The gap with vibrations is from one snapshot, so its difference from the gap at rest is noisy. A gap is at Γ. It passes over one filled level for every 20 anions, and up to as many empty ones that are spread over fewer than ten atoms. The optical permittivity is from r²SCAN in VASP.", "check_against_measurements": {"summary": "This method failed its check, against 20 barriers for holes by photoemission on MoS₂ and WS₂ of one or more layers. A change of insulator was 1.31 eV off (root mean square), where 0.5 was allowed and predicting no change gives 1.28. The values were 1.0 eV off, and the worst, one each of TiO₂ and ZnO, 2.5 eV. Three changes of channel on silica were 0.95 eV off, against 0.57. Six conduction edges by internal photoemission were from 0.4 eV too low to 1.4 eV too high. These figures are from before hydrogen was tethered to the anions in the melt. The channel's gap, which the barrier for electrons subtracts, is unchecked, as are the density, the permittivity and the bonds.", "properties": {}}, "caveats": ["By our own rule, a cell is partly crystallised if its cations' strongest Bragg peak is over half a perfect crystal's. Glassy ones have 0.15 to 0.4 of it, and some lie between.", "The hybrid's gaps of these glasses can miss those of real films by about 2 eV either way. Silica's is 9.9 eV against a measured 8.9 (Afanas'ev and Stesmans, 2000)."], "quench_ps": 13.8, "partly_crystallised": false, "density_g_cm3": 5.534, "optical_permittivity_zz": 4.075, "gap_ev": {"r2scan": 3.834, "hse06": 4.831, "dielectric_dependent_pbe0": 5.527, "dielectric_dependent_pbe0_with_vibrations": 5.3}, "cations": {"La": {"anions_around": 6.25, "median_bond_angstrom": 2.468}, "Sc": {"anions_around": 5.0, "median_bond_angstrom": 2.066}}, "largest_force_left_ev_angstrom": 0.029, "structure_from_learned_potential": {"lattice_angstrom": [[12.017, 0.0, 0.0], [0.0, 12.017, 0.0], [0.0, 0.0, 12.017]], "sites_fractional": [["O", 0.8602, 0.5625, 0.013], ["La", 0.7842, 0.6396, 0.1768], ["La", 0.82, 0.8717, 0.8571], ["La", 0.9284, 0.0437, 0.342], ["O", 0.0909, 0.2004, 0.0103], ["O", 0.3555, 0.4866, 0.4455], ["O", 0.5516, 0.7502, 0.5414], ["La", 0.6989, 0.2287, 0.2355], ["La", 0.7312, 0.6806, 0.5145], ["Sc", 0.3995, 0.9876, 0.863], ["O", 0.3699, 0.6291, 0.8845], ["O", 0.9885, 0.7802, 0.7236], ["La", 0.9091, 0.9446, 0.6246], ["La", 0.6586, 0.9406, 0.1357], ["O", 0.5061, 0.3959, 0.6501], ["O", 0.3498, 0.899, 0.4265], ["O", 0.7485, 0.0211, 0.7358], ["O", 0.0392, 0.0193, 0.1736], ["La", 0.1662, 0.1714, 0.1983], ["O", 0.3339, 0.5923, 0.6589], ["La", 0.2251, 0.3282, 0.9426], ["La", 0.131, 0.1609, 0.5586], ["O", 0.136, 0.6995, 0.909], ["O", 0.5526, 0.0576, 0.5442], ["O", 0.9891, 0.9464, 0.943], ["Sc", 0.2435, 0.6357, 0.0193], ["O", 0.3904, 0.3716, 0.8499], ["Sc", 0.7197, 0.5733, 0.9203], ["O", 0.1104, 0.3621, 0.2198], ["La", 0.9104, 0.1116, 0.0475], ["O", 0.7541, 0.8059, 0.6689], ["O", 0.5066, 0.0841, 0.7822], ["La", 0.4925, 0.4168, 0.035], ["O", 0.0731, 0.5615, 0.6721], ["O", 0.1346, 0.6129, 0.1468], ["O", 0.1894, 0.7528, 0.5419], ["O", 0.9161, 0.7766, 0.1822], ["La", 0.9859, 0.5993, 0.8414], ["O", 0.5507, 0.7773, 0.166], ["O", 0.9975, 0.1135, 0.7023], ["O", 0.0394, 0.3296, 0.5625], ["Sc", 0.6748, 0.4351, 0.7023], ["La", 0.5862, 0.9075, 0.6588], ["O", 0.5836, 0.2504, 0.4044], ["Sc", 0.4318, 0.5112, 0.7703], ["O", 0.1196, 0.5112, 0.4097], ["La", 0.975, 0.3561, 0.3722], ["O", 0.2521, 0.945, 0.7828], ["O", 0.3219, 0.281, 0.1223], ["La", 0.3615, 0.8552, 0.2216], ["O", 0.8265, 0.2197, 0.3917], ["O", 0.614, 0.5701, 0.0695], ["La", 0.1286, 0.0709, 0.8505], ["O", 0.8094, 0.5049, 0.7881], ["O", 0.3049, 0.7867, 0.0541], ["O", 0.3807, 0.6663, 0.2901], ["O", 0.7466, 0.0066, 0.9749], ["O", 0.3208, 0.0527, 0.2336], ["O", 0.926, 0.7162, 0.4717], ["La", 0.4383, 0.0971, 0.4021], ["O", 0.6947, 0.4976, 0.5533], ["O", 0.8768, 0.2785, 0.1646], ["O", 0.7054, 0.7402, 0.9329], ["O", 0.4823, 0.4523, 0.233], ["O", 0.322, 0.2044, 0.5242], ["La", 0.5032, 0.7502, 0.9649], ["La", 0.5386, 0.4304, 0.444], ["La", 0.9769, 0.4149, 0.0864], ["La", 0.9409, 0.3088, 0.7553], ["O", 0.0516, 0.4245, 0.8936], ["La", 0.2609, 0.7517, 0.7652], ["Sc", 0.5284, 0.6164, 0.2275], ["O", 0.2043, 0.2399, 0.7463], ["La", 0.3832, 0.6905, 0.4865], ["O", 0.8031, 0.998, 0.484], ["La", 0.2021, 0.4562, 0.5704], ["O", 0.062, 0.9782, 0.4952], ["O", 0.4894, 0.9516, 0.0092], ["La", 0.6828, 0.1571, 0.861], ["Sc", 0.0376, 0.6989, 0.5913], ["O", 0.0683, 0.1819, 0.3696], ["La", 0.2753, 0.4692, 0.2518], ["O", 0.3128, 0.119, 0.9288], ["O", 0.9084, 0.5204, 0.2543], ["O", 0.7927, 0.0596, 0.2033], ["O", 0.739, 0.2812, 0.7015], ["O", 0.4538, 0.8367, 0.7964], ["O", 0.8576, 0.2324, 0.903], ["La", 0.0719, 0.846, 0.0928], ["O", 0.5945, 0.2481, 0.0453], ["O", 0.3098, 0.4882, 0.0561], ["O", 0.5614, 0.0707, 0.2338], ["La", 0.0432, 0.6593, 0.3113], ["La", 0.7128, 0.164, 0.5377], ["La", 0.3988, 0.2304, 0.7033], ["O", 0.6494, 0.6071, 0.3359], ["Sc", 0.1858, 0.8841, 0.4376], ["O", 0.5871, 0.5101, 0.8377], ["O", 0.161, 0.8281, 0.2859], ["La", 0.4345, 0.1317, 0.0883]]}, "structure_after_r2scan": {"lattice_angstrom": [[11.996, 0.053, 0.124], [0.053, 11.876, -0.36], [0.124, -0.36, 12.154]], "sites_fractional": [["O", 0.8733, 0.5598, 0.0109], ["La", 0.7873, 0.6426, 0.1763], ["La", 0.8181, 0.8649, 0.8449], ["La", 0.922, 0.0444, 0.3372], ["O", 0.0787, 0.22, 0.0227], ["O", 0.3428, 0.488, 0.4304], ["O", 0.5521, 0.7629, 0.532], ["La", 0.6932, 0.2337, 0.2369], ["La", 0.7313, 0.6848, 0.5008], ["Sc", 0.3907, 0.9735, 0.8746], ["O", 0.3549, 0.6155, 0.8789], ["O", 0.9793, 0.7698, 0.7187], ["La", 0.9053, 0.9289, 0.607], ["La", 0.6532, 0.9403, 0.1225], ["O", 0.5144, 0.3898, 0.6452], ["O", 0.3415, 0.9126, 0.4237], ["O", 0.7421, 0.0192, 0.7291], ["O", 0.0372, 0.0272, 0.1696], ["La", 0.157, 0.1798, 0.1993], ["O", 0.3527, 0.5857, 0.6484], ["La", 0.2236, 0.3057, 0.9208], ["La", 0.1262, 0.1601, 0.5586], ["O", 0.1307, 0.7001, 0.9249], ["O", 0.5295, 0.0793, 0.5662], ["O", 0.9839, 0.9415, 0.9425], ["Sc", 0.2532, 0.6377, 0.0224], ["O", 0.3966, 0.3649, 0.8461], ["Sc", 0.731, 0.5675, 0.9229], ["O", 0.1161, 0.3728, 0.2486], ["La", 0.9046, 0.115, 0.0469], ["O", 0.7455, 0.8008, 0.6633], ["O", 0.4933, 0.077, 0.8007], ["La", 0.5021, 0.4123, 0.0241], ["O", 0.1175, 0.5794, 0.6912], ["O", 0.1502, 0.5768, 0.1379], ["O", 0.1874, 0.7594, 0.5422], ["O", 0.9297, 0.773, 0.1924], ["La", 0.9943, 0.5948, 0.8427], ["O", 0.5529, 0.7721, 0.1572], ["O", 0.9983, 0.1017, 0.7016], ["O", 0.0364, 0.3296, 0.5761], ["Sc", 0.6791, 0.4413, 0.6947], ["La", 0.5794, 0.9116, 0.6636], ["O", 0.579, 0.2513, 0.4061], ["Sc", 0.4363, 0.5029, 0.7638], ["O", 0.078, 0.5426, 0.4614], ["La", 0.9657, 0.3605, 0.3821], ["O", 0.2508, 0.9267, 0.7858], ["O", 0.3281, 0.3183, 0.0946], ["La", 0.3638, 0.8577, 0.2211], ["O", 0.8198, 0.2234, 0.3947], ["O", 0.6358, 0.5544, 0.0656], ["La", 0.1194, 0.0483, 0.844], ["O", 0.8174, 0.4967, 0.7848], ["O", 0.2837, 0.7975, 0.0621], ["O", 0.3886, 0.6758, 0.3006], ["O", 0.7417, 0.0071, 0.9666], ["O", 0.3162, 0.0735, 0.2394], ["O", 0.9314, 0.7409, 0.4757], ["La", 0.4331, 0.1015, 0.4014], ["O", 0.6961, 0.502, 0.548], ["O", 0.8773, 0.2861, 0.1738], ["O", 0.7126, 0.7369, 0.9382], ["O", 0.5013, 0.4385, 0.2404], ["O", 0.3147, 0.2189, 0.5198], ["La", 0.5052, 0.7297, 0.9606], ["La", 0.5349, 0.4358, 0.4398], ["La", 0.9895, 0.4143, 0.0906], ["La", 0.9313, 0.304, 0.7602], ["O", 0.0573, 0.4159, 0.8857], ["La", 0.2507, 0.7306, 0.7632], ["Sc", 0.5254, 0.6129, 0.2165], ["O", 0.2181, 0.2076, 0.7467], ["La", 0.3826, 0.7012, 0.4871], ["O", 0.7944, 0.9966, 0.4785], ["La", 0.2079, 0.453, 0.5653], ["O", 0.0545, 0.9824, 0.4845], ["O", 0.4785, 0.9465, 0.0188], ["La", 0.678, 0.1545, 0.8609], ["Sc", 0.0429, 0.6803, 0.5808], ["O", 0.0593, 0.1849, 0.3703], ["La", 0.2939, 0.472, 0.239], ["O", 0.2883, 0.0983, 0.9545], ["O", 0.9106, 0.5274, 0.2573], ["O", 0.7872, 0.0611, 0.1982], ["O", 0.7356, 0.2817, 0.7013], ["O", 0.4601, 0.8253, 0.8039], ["O", 0.8494, 0.2314, 0.907], ["La", 0.0737, 0.8471, 0.0891], ["O", 0.5931, 0.2386, 0.0473], ["O", 0.3973, 0.574, 0.0909], ["O", 0.5518, 0.0708, 0.2316], ["La", 0.0458, 0.6571, 0.3079], ["La", 0.7054, 0.1652, 0.5373], ["La", 0.412, 0.2157, 0.6882], ["O", 0.6515, 0.6151, 0.3258], ["Sc", 0.1801, 0.8824, 0.4358], ["O", 0.5882, 0.5251, 0.8332], ["O", 0.1631, 0.8225, 0.2831], ["La", 0.4273, 0.1346, 0.092]]}, "run_times": ["r²SCAN and HSE06 on the channel in our DFT code, 2 runs (3 to 12 atoms): 8 to 30 s each on 16 vCPUs (AMD EPYC, Intel Xeon).", "melt, quench and vibrations of the glass with PET-MAD, 6 runs (100 atoms): 1,864 to 2,225 s each on 4 vCPUs (AMD EPYC).", "r²SCAN relaxation of the glass in our DFT code, 6 runs (100 atoms): 293 to 573 s each on 16 vCPUs (AMD EPYC, Intel Xeon).", "levels of the glass in our DFT code, once with HSE06 and twice with dielectric-dependent PBE0, 6 runs (100 atoms): 297 to 589 s each on 16 vCPUs (AMD EPYC, Intel Xeon).", "melt and quench of the film with PET-MAD, 16 runs (112 atoms): 805 to 1,923 s each on 4 vCPUs (AMD EPYC, Intel Xeon).", "relaxation of the sheet on the film with PET-MAD and D3, 16 runs (148 atoms): 328 to 541 s each on 4 vCPUs (AMD EPYC).", "r²SCAN+rVV10 relaxation of the stack in our DFT code, 15 runs (148 atoms): 87 to 281 s each on 16 vCPUs (AMD EPYC, Intel Xeon).", "r²SCAN+rVV10 relaxation of the stack in our DFT code, with no result as it stopped with an error, 2 runs: 368 to 501 s each on 16 vCPUs (AMD EPYC, Intel Xeon)."]}